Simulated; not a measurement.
{"formula": "AgAsSeS", "space_group": "Pm", "property": "orbital make-up of the electronic states", "method": {"name": "r²SCAN, with Löwdin's projections of the states", "program": "our DFT code", "known_error": "In our tests on 61 crystals, our DFT code and VASP agreed within 0.05 eV on a centre and 1 point on a share nine times in ten, but another choice of orbitals often changes a share by 10 to 60% of itself, and typically moves a centre by 0.1 eV, or by 0.3 for an early metal's d and 0.7 for a metal's p."}, "notes": ["Our DFT code projects the states on free atoms' orbitals, made orthogonal by Löwdin's method, and our own script averages over energy, so counts and shares are approximate.", "A shell's centre is the mean energy of the middle 80% of its filled states, over all its element's atoms, and its marks are the means around their 10% and 90% points. Its count includes its share of the bonds, so a formally empty shell has one too.", "Energies are from the Fermi level, and states are counted down to −12 eV, or −17 for As 4s, As 4p, Se 4p and S 3p. A shell may have gaps between its marks, so its centre is a mean and needn't be a level. Weight in a distant band can pull a mark far out, and the centre too.", "Densities of states are of both spins, and are converged to about 5%, except beside narrow peaks and in dips. Those at the Fermi level are averaged over about 0.1 eV, so beside a steep edge they take in its tail.", "The rest of the states lies in shells that aren't named, such as most elements' outer s, or in no orbital, as between the atoms. Most metals' empty p shells aren't projected on, so their neighbours' counts and shares take in part of that weight.", "These states are calculated without spin–orbit coupling, which would split Se 4p.", "The remaining notes are on the crystal's structure and ground state.", "r²SCAN puts Cu's and Ag's filled d levels too high, so such a compound's gap is typically 0.6 to 1.1 eV too narrow, and can close."], "values": {"filled_shells": {"Ag 4d": {"electrons_per_atom": 9.9, "centre_eV": -3.5, "lower_mark_eV": -4.7, "upper_mark_eV": -2.0}, "As 4s": {"electrons_per_atom": 1.8, "centre_eV": -11.16, "lower_mark_eV": -15.5, "upper_mark_eV": -3.6}, "As 4p": {"electrons_per_atom": 2.8, "centre_eV": null, "lower_mark_eV": null, "upper_mark_eV": -1.9}, "Se 4p": {"electrons_per_atom": 4.3, "centre_eV": -3.66, "lower_mark_eV": -7.0, "upper_mark_eV": -1.1}, "S 3p": {"electrons_per_atom": 4.7, "centre_eV": -3.42, "lower_mark_eV": -6.2, "upper_mark_eV": -0.9}}, "states_at_the_fermi_level_per_eV_per_atom": 0.008, "mean_states_per_eV_per_atom_in_ranges_from_the_fermi_level": {"−1.5 to 0 eV": 0.44, "−0.3 to 0 eV": 0.035, "0 to 0.3 eV": 0.01, "0 to 1.5 eV": 0.17}, "shares_at_the_fermi_level_percent": {"S 3p": 31, "Se 4p": 23, "As 4p": 18, "Ag 4d": 14, "As 4s": 8, "the rest": 7}, "states_at_the_fermi_level_per_eV_per_atom_of_its_element": {"Ag 4d": 0.004, "As 4s": 0.002, "As 4p": 0.006, "Se 4p": 0.007, "S 3p": 0.01}}, "structure": {"cell": {"a": 3.994, "b": 3.764, "c": 5.938, "beta": 94.25}, "sites": [["Ag", "1a", 0, 0, 0], ["As", "1b", 0.5032, 0.5, 0.538], ["Se", "1a", 0.0914, 0, 0.4492], ["S", "1b", 0.5257, 0.5, 0.9071]], "relaxed_in": "r²SCAN", "starting_structure": "a calculated one from the Alexandria database"}, "ground_state": {"method": "r²SCAN", "program": "our DFT code", "energy_above_hull_meV_per_atom": 23, "magnetic_order": "none"}, "notes_on_the_results": {"notes": ["Part of As 4p lies far down, among the s bands, which pull its lower mark down to −12.1 eV, and can pull its centre too, which comes out at −4.97 eV, so neither is given as a value.", "Within 1.5 eV of the Fermi level the density of states, per eV and atom and averaged over about 0.1 eV, is highest (0.70) at −1.30 eV. Within 1.5 eV of the Fermi level it is lowest (0.003) at +0.05 eV."]}, "run_times": {"this_property": ["Our DFT code, r²SCAN single point with density of states (4 atoms, 540 k-points, 3,366-point k-mesh for the density of states): 27 s on 16 vCPUs (AMD EPYC)."]}}